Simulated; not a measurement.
{"formula": "Rb3Ce(AsO4)2", "space_group": "P-3m1", "property": "magnetic ground state among collinear orders", "method": {"name": "r²SCAN+U (U = 1 eV on Ce)", "program": "dft", "known_error": "On oxides and halides of Ce and uranium we have tested it on only two measured magnets, which are too few to give its error."}, "notes": ["The moments are spins alone, and a site's is that within a sphere whose radius is about 0.4 of its atom's shortest bond.", "In our tests on UO₂, CeO₂ and CeF₃, the gap in r²SCAN+U was about 1 to 3 eV too narrow (against the measured gaps in Chen and Kaltsoyannis, J. Phys. Chem. C 126, 11426, 2022; Lukens et al., Chemical Science, 2023; and Itoh et al., Journal of Luminescence, 2009)."], "caution": "Some of these results are doubtful; see the notes after them.", "structure": {"cell": {"a": 6.063, "c": 7.963}, "sites": [["Rb", "1a", 0, 0, 0], ["Rb", "2d", "1/3", "2/3", 0.2959], ["Ce", "1b", 0, 0, 0.5], ["As", "2d", "1/3", "2/3", 0.7541], ["O", "2d", "1/3", "2/3", 0.9611], ["O", "6i", 0.1825, 0.8175, 0.6735]], "relaxed_in": "r²SCAN+U (U = 1 eV on Ce)", "starting_structure": "a calculated one from the Alexandria database"}, "values": {"magnetic_order": "ferromagnetic", "kind_of_order_is_decided_in_this_method": false, "net_moment_μB_per_formula_unit": 1.0, "magnetisation_T": 0.046, "site_moments_μB": {"Ce": 0.94}, "list_of_orders": [{"order": "spins opposed in 2/3 of the Ce–Ce pairs at 6.06 Å and all at 7.96 Å", "energy_meV_per_magnetic_atom": -0.1}, {"order": "spins opposed in none of the Ce–Ce pairs at 6.06 Å and all at 7.96 Å", "energy_meV_per_magnetic_atom": 0.0}, {"order": "parallel spins", "energy_meV_per_magnetic_atom": 0}, {"order": "spins opposed in 2/3 of the Ce–Ce pairs at 6.06 Å and none at 7.96 Å", "energy_meV_per_magnetic_atom": 0.0}]}, "ground_state": {"method": "r²SCAN+U", "program": "dft", "energy_above_hull_meV_per_atom": 0}, "notes_on_the_results": {"notes": ["By their coarse meshes of k-points, the list's energies can be several meV off.", "The lowest orders that were compared lie within 1 meV per magnetic atom of each other, so in this method the crystal would order only below about 10 K, if at all, unless other pairs of spins couple more strongly.", "The magnetic order is undecided, since the lowest states are too close to rank with confidence. One of them has opposed spins and no net moment, and the values are for another.", "This is the lowest state found from five collinear starts. The list's distances and energies, per Ce, are from rougher runs with fewer k-points, on the structure relaxed from parallel spins. With the full k-points, and relaxed only where that promised a gain, the best other state lies within 0.1 meV per Ce of it. The list leaves out the state without moments, which lies at +970.", "The electrons with a U may settle in several states, and this is the lowest that a search found in this cell. The moment on Ce is the spin alone, without the orbital moment, which opposes the spin and is usually larger. A run that starts from free atoms' orbitals, with high parallel spins, ends instead in another insulating state. That lies 22 meV per atom above the lowest state that a search of the orbitals finds, with both on a starting guess that a learned potential had relaxed and DFT hadn't."]}}